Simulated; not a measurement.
{"material": "amorphous SiO₂/largely crystalline HfO₂ with an oxide layer of 50% Mg and 50% Sc, at 10.9×10¹⁴ cations/cm²", "family": "thinner and thicker dipole layers between amorphous silica and largely crystalline hafnia", "design": {"dopant": "Sc", "codopant": "Mg", "share": 50, "cations": 12}, "added_cations_1e14_per_cm2": {"Mg": 5.44, "Sc": 5.44}, "method": "Learned potentials made this structure. NEP89 quenched the two films, and PET-MAD relaxed them, and then, with every mass set to 25 u, melted the middle of the stack at 5000 K, held it at 3200 K for 4.5 ps, cooled it to 1400 K in 9 ps and then to 100 K, and relaxed it. r²SCAN at 500 eV (PAW, Γ point, dipole correction) then relaxed it for up to 12 steps, towards 0.12 eV/Å. Atoms tagged 0 stayed where the potentials put them, and those tagged 2 moved as one body. The undoped stacks' and crystalline oxides' values were calculated beforehand in the DFT code, with the same PAW files. A threshold shift is the vacuum step of a blank, which is the same stack with a layer of HfO₂, less this stack's. The blank's layer has as many cations as this one. What HSE06 adds to the blank is taken from a blank with eight. No cell was tested for whether bonds still join the silica to the hafnia.", "check_against_measurements": "At this dose the method failed its check. With La, Al and Y, mean shifts from the blank were 0.37 V off, where predicting no shift gives 0.29, though the three came out in the measured order. From the stack with no layer, which wasn't the check's zero, they were 0.20 V off. The measured values were interpolated or scaled from other doses, and the other elements and quantities are unchecked at this one. Measured with Mg alone, in other stacks: −0.2 V (Ritzenthaler et al., ICICDT 2015) and −0.5 V (Sato et al., VLSI Symposium 2008), both at unknown doses. Measured with Sc alone, in other stacks: −0.05 V for a whole film of its oxide, with fixed charge taken out (Adachi et al., ECS Transactions 11(4), 157, 2007).", "limits": "There is no silicon channel, gate metal or fixed charge, and the layer was put at the interface by hand. The potentials have no explicit long-range electrostatics. PET-MAD's energies favour large dipoles more than r²SCAN's do, so it probably exaggerates differences between layers. The slab's free faces can set its gap. The melt's height is fixed by an assumed volume for each oxide, which the added thickness mostly repeats.", "note": "This is one small glass. Its step scatters from glass to glass by 0.6 to 1.2 V, depending on the layer, so only the mean of many is a prediction. A state's shares are as the DFT code divides it among the atoms, and another division would give other shares.", "zero_of_the_shifts": "The blank only adds HfO₂ to HfO₂, which should shift nothing, yet its vacuum step lies 0.41 ± 0.05 V from that of the stack with no layer, for an unknown cause. So the zero of these shifts is unsure by about that much, and those from the blank were mostly more negative than the measured ones.", "threshold_shift_of_all_cells_V": {"mean": -0.558, "standard_error": 0.078, "cells": 127, "mean_from_the_stack_with_no_layer": -0.146}, "r2SCAN": {"vacuum_step_hafnia_less_silica_eV": -2.358, "slab_gap_eV": 3.195, "highest_filled_state_shares": {"O": 0.94, "Si": 0.04, "Hf": 0.0, "Sc": 0.01, "Mg": 0.01}, "lowest_empty_state_shares": {"O": 0.39, "Si": 0.0, "Hf": 0.6, "Sc": 0.0, "Mg": 0.01}, "threshold_shift_V": 0.229, "largest_force_left_eV_per_angstrom": 0.08, "dopants": {"Mg": {"effective_coordination_number": 4.32, "oxygen_bond_angstrom": 2.034, "share_of_its_oxygens_on_Si": 0.6, "share_of_its_oxygens_on_Hf": 0.48}, "Sc": {"effective_coordination_number": 4.19, "oxygen_bond_angstrom": 2.037, "share_of_its_oxygens_on_Si": 0.57, "share_of_its_oxygens_on_Hf": 0.39}}, "Si_O_Si_bridges": 36, "oxygens_on_one_Si": 24, "O_O_bonds": 0}, "structure_from_the_learned_potentials": {"cell_angstrom": [10.5, 10.5, 29.0], "elements": "O Si O O O O O O O O O O O Si Si Si O O Si Si O O O O Si Si O Si Si O Si O Si O O O O Si O Si Si O O O Si O O O O O Si O O O O O O O Si O Si O Si O O Si Si Si Si O O O O Hf O O O Hf O O O Hf O O Hf O O Hf Hf O O Hf O O O O Hf O O O O Hf Hf O Hf O Hf Hf O Hf O O O Hf O O Hf O O Hf O O O Hf Hf O Hf O O O O Hf Hf O O Hf O O O O O Hf O O Sc O O Sc O Mg Mg O O Mg Sc O O Sc Sc Sc O O O O Mg O O O Mg O Mg", "tags": "100110001110111100110010000011100110110001111101011010011110000111001100121121222111221122211111122121222221211212221121221121112212211221112221111111111111111111111111111", "positions_angstrom": [[2.864, 1.651, 12.768], [8.002, 7.991, 5.939], [7.133, 3.147, 7.31], [7.771, 6.655, 9.393], [1.126, 7.123, 12.983], [8.863, 3.274, 5.402], [6.727, 7.056, 5.553], [1.797, 2.548, 8.389], [9.014, 3.157, 11.182], [1.208, 2.922, 11.491], [2.398, 8.16, 8.872], [3.029, 1.208, 6.475], [0.034, 10.089, 12.802], [1.775, 2.597, 16.873], [7.652, 2.247, 11.221], [1.034, 7.169, 14.587], [7.755, 9.486, 5.278], [6.931, 1.698, 5.054], [5.412, 4.275, 11.555], [4.412, 9.006, 14.796], [6.109, 5.636, 7.685], [7.339, 0.576, 7.414], [10.191, 4.022, 13.413], [2.779, 5.827, 8.291], [5.842, 5.8, 6.098], [6.678, 1.872, 8.181], [9.803, 2.257, 7.858], [6.895, 0.259, 5.855], [2.691, 9.741, 8.911], [6.57, 8.357, 11.865], [10.324, 3.857, 11.786], [10.271, 7.116, 8.07], [10.006, 3.238, 6.54], [0.076, 0.942, 10.135], [5.093, 2.062, 14.189], [5.298, 10.439, 5.857], [5.912, 4.949, 10.17], [2.688, 3.186, 12.147], [10.113, 4.796, 6.986], [2.876, 5.554, 6.691], [8.895, 7.682, 8.729], [7.107, 2.049, 9.687], [7.948, 0.83, 11.838], [2.898, 10.148, 10.467], [4.233, 0.937, 13.41], [4.982, 0.107, 12.301], [8.03, 8.326, 7.524], [0.058, 5.256, 11.028], [1.516, 6.285, 6.106], [3.6, 10.381, 14.507], [10.192, 9.804, 14.375], [4.183, 9.732, 8.023], [2.83, 3.087, 15.727], [0.881, 2.665, 5.89], [4.234, 6.1, 5.968], [9.412, 8.46, 10.092], [3.155, 6.786, 10.972], [2.357, 6.303, 15.063], [3.312, 6.93, 9.367], [3.01, 3.944, 6.498], [10.464, 6.344, 6.647], [6.355, 4.455, 5.283], [4.367, 0.51, 7.061], [7.777, 8.694, 17.559], [1.414, 0.04, 8.218], [6.231, 6.171, 9.187], [2.219, 2.569, 6.809], [7.271, 3.165, 5.698], [0.57, 1.436, 8.684], [4.974, 7.266, 9.337], [9.401, 7.14, 5.64], [5.075, 1.674, 7.963], [5.217, 9.97, 18.813], [9.16, 10.104, 23.519], [0.225, 7.869, 20.285], [9.073, 3.054, 18.457], [5.66, 8.641, 22.125], [9.047, 4.813, 19.353], [2.16, 0.864, 21.939], [2.161, 3.389, 22.127], [7.411, 0.898, 23.894], [9.069, 8.757, 19.268], [4.018, 1.98, 20.063], [3.97, 3.502, 11.225], [7.409, 7.522, 22.415], [3.908, 6.148, 23.886], [5.85, 3.419, 17.696], [3.541, 0.6, 18.577], [2.16, 10.106, 23.52], [3.911, 8.956, 23.946], [9.158, 0.858, 21.936], [5.66, 3.274, 19.642], [10.07, 0.022, 18.733], [7.31, 2.258, 20.333], [5.988, 9.32, 15.16], [5.493, 6.48, 17.821], [6.358, 10.097, 17.049], [3.91, 0.898, 23.89], [2.16, 8.639, 22.128], [7.935, 10.257, 19.921], [5.661, 6.115, 21.934], [2.051, 4.014, 19.989], [3.91, 2.273, 22.419], [9.16, 3.384, 22.13], [5.66, 4.858, 23.515], [7.407, 3.708, 23.945], [3.909, 7.525, 22.417], [3.792, 6.396, 16.636], [7.409, 8.956, 23.942], [4.801, 2.868, 15.936], [10.358, 8.196, 17.666], [0.411, 3.705, 23.945], [7.47, 6.518, 15.355], [5.661, 10.107, 23.519], [9.162, 8.635, 22.127], [0.407, 6.146, 23.895], [9.189, 1.427, 19.79], [3.928, 7.547, 20.304], [9.164, 6.108, 21.934], [2.054, 7.725, 19.456], [2.154, 6.113, 21.936], [3.911, 3.708, 23.945], [0.498, 5.131, 19.716], [8.986, 7.506, 16.35], [0.41, 7.519, 22.42], [7.545, 1.056, 16.906], [5.617, 6.44, 19.797], [4.652, 1.08, 16.973], [0.411, 8.955, 23.946], [7.41, 6.149, 23.886], [2.51, 6.362, 18.115], [2.16, 4.857, 23.518], [7.409, 2.271, 22.42], [7.234, 7.668, 20.234], [4.182, 4.689, 19.985], [0.41, 2.27, 22.419], [5.66, 3.39, 22.125], [8.62, 5.925, 17.804], [10.306, 6.284, 15.233], [2.345, 3.287, 18.226], [5.663, 0.864, 21.938], [9.16, 4.856, 23.519], [0.408, 0.896, 23.891], [8.865, 8.811, 14.619], [7.248, 7.819, 13.561], [2.361, 9.464, 18.674], [0.875, 8.744, 15.079], [4.795, 8.857, 11.508], [3.888, 8.304, 16.158], [6.152, 9.894, 20.491], [0.709, 9.982, 17.158], [0.494, 2.434, 20.342], [0.404, 3.174, 16.27], [1.477, 0.605, 11.562], [10.047, 6.986, 11.612], [10.139, 0.47, 15.499], [5.11, 5.396, 12.666], [8.994, 2.285, 16.338], [3.311, 6.225, 12.871], [6.836, 5.131, 16.706], [1.921, 1.035, 17.245], [8.604, 6.563, 12.838], [2.518, 4.351, 13.231], [6.53, 3.181, 11.975], [9.261, 10.238, 11.058], [4.924, 4.916, 15.783], [4.283, 8.028, 13.485], [6.991, 4.88, 19.813], [1.204, 4.241, 14.704], [7.959, 3.807, 15.624], [8.743, 5.12, 14.237]]}, "structure_after_r2SCAN": {"cell_angstrom": [10.5, 10.5, 29.0], "elements": "O Si O O O O O O O O O O O Si Si Si O O Si Si O O O O Si Si O Si Si O Si O Si O O O O Si O Si Si O O O Si O O O O O Si O O O O O O O Si O Si O Si O O Si Si Si Si O O O O Hf O O O Hf O O O Hf O O Hf O O Hf Hf O O Hf O O O O Hf O O O O Hf Hf O Hf O Hf Hf O Hf O O O Hf O O Hf O O Hf O O O Hf Hf O Hf O O O O Hf Hf O O Hf O O O O O Hf O O Sc O O Sc O Mg Mg O O Mg Sc O O Sc Sc Sc O O O O Mg O O O Mg O Mg", "tags": "100110001110111100110010000011100110110001111101011010011110000111001100121121222111221122211111122121222221211212221121221121112212211221112221111111111111111111111111111", "positions_angstrom": [[2.772, 1.761, 12.529], [8.002, 7.991, 5.939], [7.133, 3.147, 7.31], [7.776, 6.681, 9.4], [1.088, 7.278, 12.77], [8.863, 3.274, 5.402], [6.727, 7.056, 5.553], [1.797, 2.548, 8.389], [8.988, 3.271, 10.903], [1.173, 3.089, 11.226], [2.367, 8.169, 8.755], [3.029, 1.208, 6.475], [0.003, 10.154, 12.614], [1.614, 2.756, 16.547], [7.668, 2.346, 11.178], [0.943, 7.306, 14.36], [7.755, 9.486, 5.278], [6.931, 1.698, 5.054], [5.419, 4.347, 11.499], [4.353, 9.158, 14.541], [6.109, 5.636, 7.685], [7.339, 0.576, 7.414], [10.097, 4.166, 13.124], [2.779, 5.827, 8.291], [5.842, 5.8, 6.098], [6.678, 1.872, 8.181], [9.803, 2.257, 7.858], [6.895, 0.259, 5.855], [2.647, 9.745, 8.823], [6.511, 8.504, 11.579], [10.285, 3.997, 11.502], [10.271, 7.116, 8.07], [10.006, 3.238, 6.54], [0.067, 0.961, 10.088], [4.994, 2.198, 13.919], [5.298, 10.439, 5.857], [5.909, 5.023, 10.13], [2.63, 3.303, 11.916], [10.113, 4.796, 6.986], [2.876, 5.554, 6.691], [8.895, 7.682, 8.729], [7.054, 1.987, 9.706], [8.03, 1.0, 11.913], [2.844, 10.121, 10.387], [4.162, 1.061, 13.133], [4.954, 0.26, 12.038], [8.03, 8.326, 7.524], [0.018, 5.398, 10.759], [1.516, 6.285, 6.106], [3.509, 10.501, 14.21], [10.088, 9.916, 14.158], [4.183, 9.732, 8.023], [2.688, 3.198, 15.405], [0.881, 2.665, 5.89], [4.234, 6.1, 5.968], [9.388, 8.554, 10.028], [3.17, 6.897, 10.886], [2.268, 6.443, 14.826], [3.317, 6.979, 9.284], [3.01, 3.944, 6.498], [10.464, 6.344, 6.647], [6.355, 4.455, 5.283], [4.367, 0.51, 7.061], [7.662, 8.848, 17.236], [1.376, 0.047, 8.148], [6.233, 6.235, 9.153], [2.219, 2.569, 6.809], [7.271, 3.165, 5.698], [0.562, 1.448, 8.645], [4.971, 7.333, 9.244], [9.401, 7.14, 5.64], [5.075, 1.674, 7.963], [5.048, 10.099, 18.494], [8.979, 10.311, 23.157], [0.05, 8.068, 19.974], [8.911, 3.227, 18.078], [5.479, 8.848, 21.764], [8.882, 4.958, 19.027], [1.979, 1.07, 21.577], [1.98, 3.596, 21.765], [7.229, 1.105, 23.533], [8.898, 8.94, 18.95], [3.845, 2.173, 19.694], [4.002, 3.568, 11.112], [7.228, 7.729, 22.053], [3.727, 6.355, 23.525], [5.703, 3.587, 17.371], [3.396, 0.742, 18.248], [1.979, 10.313, 23.158], [3.73, 9.163, 23.585], [8.977, 1.065, 21.574], [5.496, 3.47, 19.3], [9.923, 0.176, 18.427], [7.149, 2.476, 19.98], [5.912, 9.514, 14.903], [5.4, 6.673, 17.486], [6.244, 10.269, 16.782], [3.729, 1.105, 23.528], [1.979, 8.846, 21.766], [7.747, 10.461, 19.563], [5.48, 6.322, 21.572], [1.879, 4.25, 19.622], [3.729, 2.48, 22.058], [8.979, 3.591, 21.769], [5.479, 5.064, 23.154], [7.226, 3.915, 23.583], [3.727, 7.731, 22.055], [3.678, 6.562, 16.377], [7.228, 9.163, 23.58], [4.652, 3.035, 15.626], [10.237, 8.317, 17.401], [0.23, 3.912, 23.583], [7.353, 6.67, 15.053], [5.48, 10.314, 23.157], [8.98, 8.842, 21.765], [0.226, 6.353, 23.533], [9.009, 1.61, 19.399], [3.748, 7.746, 19.956], [8.982, 6.315, 21.572], [1.854, 7.882, 19.117], [1.973, 6.319, 21.575], [3.73, 3.914, 23.583], [0.319, 5.361, 19.38], [8.883, 7.626, 16.063], [0.228, 7.726, 22.059], [7.448, 1.217, 16.694], [5.441, 6.639, 19.45], [4.519, 1.241, 16.666], [0.23, 9.162, 23.585], [7.228, 6.356, 23.525], [2.374, 6.494, 17.829], [1.978, 5.063, 23.156], [7.228, 2.478, 22.059], [7.054, 7.882, 19.896], [4.024, 4.892, 19.634], [0.229, 2.477, 22.057], [5.479, 3.597, 21.763], [8.476, 6.061, 17.481], [10.219, 6.396, 14.966], [2.145, 3.542, 17.86], [5.482, 1.071, 21.576], [8.979, 5.062, 23.157], [0.227, 1.103, 23.529], [8.766, 8.93, 14.354], [7.149, 7.948, 13.278], [2.204, 9.606, 18.332], [0.76, 8.864, 14.887], [4.72, 8.988, 11.258], [3.794, 8.466, 15.893], [5.99, 10.061, 20.15], [0.586, 10.128, 16.881], [0.294, 2.667, 19.985], [0.243, 3.304, 15.924], [1.442, 0.595, 11.469], [10.036, 7.102, 11.436], [10.011, 0.596, 15.256], [5.105, 5.469, 12.602], [8.843, 2.434, 15.967], [3.315, 6.324, 12.754], [6.7, 5.289, 16.371], [1.77, 1.213, 16.973], [8.524, 6.708, 12.587], [2.446, 4.471, 12.999], [6.584, 3.313, 11.942], [9.205, 10.338, 10.976], [4.754, 5.084, 15.492], [4.291, 8.15, 13.261], [6.818, 5.084, 19.467], [1.071, 4.406, 14.411], [7.789, 3.951, 15.284], [8.604, 5.232, 13.908]]}, "run_times": ["melt and quench of 2 cells with the learned potential PET-MAD, 64 runs (171 atoms): 2,186 to 6,576 s each on 4 vCPUs (AMD EPYC, Intel Xeon).", "r²SCAN relaxation, 127 runs (171 atoms): 106 to 808 s each on 16 vCPUs (AMD EPYC, Intel Xeon).", "HSE06 single point, 4 runs (171 atoms): 643 to 748 s each on 16 vCPUs (AMD EPYC)."]}